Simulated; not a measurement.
{"series": "The Co–Si system", "what_changes": "the share of Si, and with it the structure", "about": "These values are gathered from the members' own records, and the series may have further members that aren't given here. A pair of members is compared in the methods that have both. The methods disagree on it if two put it in opposite orders, each by more than any stated margin, and it's otherwise too close to tell if one is within that margin. Signs are counted likewise. A percentage is null where the mean size is within the margin. Agreement between methods doesn't show that they're right.", "quantities": [{"quantity": "the mean ρλ at 295 K, in 1e-16 Ω m²", "methods_and_checks": ["Plane-wave PAW DFT in our DFT code, on perfect crystals, each at its functional's own 0 K lattice."], "members": [{"member": "Cu (fcc), as the reference", "r²SCAN": 6.57, "PBEsol": 6.52, "RPBE": 6.92, "r²SCAN with spin–orbit coupling": 6.58, "LAK": 6.59, "TASK": 6.57, "HSE06": 6.58, "r²SCAN in VASP": 6.57}, {"member": "Co (fcc)"}, {"member": "Co (hcp)"}, {"member": "Co2Si (space group Pnma)"}, {"member": "CoSi (B20)", "note": "In HSE06 the program warned of a possible lower state, with a gap or unpaired spins, though true metals can get that warning too. A search of the primitive cell found one 50 meV an atom lower, with moments of up to 1.06 µB. All other HSE06 values here are of the higher state. In HSE06 the lower one's mean ρλ is 48e-16 Ω m², or 0.149 times the higher one's. Hybrids tend to overstate metals' magnetism, and no finer mesh was tried, so the real crystal may have no such state.", "r²SCAN": 114.0, "PBEsol": 99.3, "RPBE": 100.0, "r²SCAN with spin–orbit coupling": 115.0, "LAK": 130.0, "TASK": 114.0, "HSE06": 322.0}, {"member": "CoSi2 (fluorite)", "note": "In HSE06 the program warned of a possible lower state, with a gap or unpaired spins, though true metals can get that warning too. A search of the primitive cell found none.", "r²SCAN": 9.33, "PBEsol": 9.22, "RPBE": 9.48, "r²SCAN with spin–orbit coupling": 9.35, "LAK": 9.4, "TASK": 9.36, "HSE06": 9.3, "r²SCAN in VASP": 9.34}]}, {"quantity": "the bulk's mean phonon-limited resistivity at 295 K, in µΩ cm", "methods_and_checks": [{"for": ["Cu (fcc), as the reference", "Co (fcc)", "Co (hcp)"], "about": "Plane-wave PAW DFT in our DFT code, on perfect crystals, each at its functional's own 0 K lattice. The linearised Boltzmann equation was solved with harmonic phonons and their couplings from density-functional perturbation theory. It leaves out thermal expansion, anharmonicity, defects, and scattering by other electrons or by spins. A mean resistivity is that of the mean conductivity. A mean free path is the Fermi surface's ρλ over the resistivity, unless it's weighted by the current. This method passed its lab check on elemental metals. At room temperature the main method differed from the measured phonon-limited resistivities of 7 nonmagnetic cubic metals by 8% on average (6 too low), and gave no value for one hexagonal one. In the one magnet, whose scattering by spins it leaves out, it was 55% too low. It differed from less certain values for Ru by 13% on average (all too low)."}, {"for": ["Co2Si (space group Pnma)", "CoSi (B20)", "CoSi2 (fluorite)"], "about": "Plane-wave PAW DFT in our DFT code, on perfect crystals, each at its functional's own 0 K lattice. The linearised Boltzmann equation was solved with harmonic phonons and their couplings from density-functional perturbation theory. It leaves out thermal expansion, anharmonicity, defects, and scattering by other electrons or by spins. A mean resistivity is that of the mean conductivity. A mean free path is the Fermi surface's ρλ over the resistivity, unless it's weighted by the current. This method missed its lab check. At room temperature the main method differed from the measured phonon-limited resistivities of 10 compounds by a factor of 1.6 on average (7 too low). Studies of one compound can differ by 70%. It differed from 16 less certain values, most of which include defects' resistance, by a factor of 1.9 on average (15 too low)."}], "members": [{"member": "Cu (fcc), as the reference", "r²SCAN": 1.66, "PBEsol": 1.62, "RPBE": 1.87}, {"member": "Co (fcc)"}, {"member": "Co (hcp)"}, {"member": "Co2Si (space group Pnma)"}, {"member": "CoSi (B20)", "r²SCAN": 72.1, "PBEsol": 65.4, "RPBE": 70.5}, {"member": "CoSi2 (fluorite)", "r²SCAN": 8.76, "PBEsol": 8.92, "RPBE": 10.5}]}, {"quantity": "the mean resistivity of a 10 nm square line with diffuse walls at 295 K, in µΩ cm", "methods_and_checks": ["Plane-wave PAW DFT in our DFT code, on perfect crystals, each at its functional's own 0 K lattice. Each film or square line is a flawless single crystal at 295 K, with the bulk's bands, and with walls that are assumed to scatter every electron diffusely. Grain boundaries, liners, surface states and confinement are left out, so the narrowest widths only show that model's limit. It's solved in the relaxation-time approximation, in which each state takes the transport time of the nearest patch of the Fermi surface in the bulk's full Boltzmann solution for scattering by phonons. A mean is over 192 evenly spread orientations, as for long grains in series. This model passed its lab check on elemental metals' films. With diffuse faces the main method differed from 16 measured rises in resistivity of thin single-crystal films, of 6 elemental metals and nearly all from one laboratory, by 39% on average (12 too low), where our limit for passing is 50%, and gave about half of the one magnet's. It differed from 12 less certain values by a factor of 1.5 on average. An earlier study of this model missed a stricter limit on more films. Lines are unchecked. No compound has a firm check."], "members": [{"member": "Cu (fcc), as the reference", "r²SCAN": 8.12, "PBEsol": 8.03, "RPBE": 8.68}, {"member": "Co (fcc)"}, {"member": "Co (hcp)"}, {"member": "Co2Si (space group Pnma)"}, {"member": "CoSi (B20)", "note": "Crystals of this chiral structure can have topological surface states that conduct, which this model lacks, so its narrow films and lines may be far too resistive.", "r²SCAN": 224.0, "PBEsol": 194.0, "RPBE": 205.0}, {"member": "CoSi2 (fluorite)", "r²SCAN": 17.8, "PBEsol": 17.8, "RPBE": 19.6}]}]}